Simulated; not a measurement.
{"formula": "Ag4Al7", "space_group": "Cm", "property": "optical response and colour of a metal", "method": {"name": "r²SCAN", "program": "dft", "known_error": "In our tests on 21 metals, its reflectance near 633 nm missed the measured one by 4 percentage points in the median, but by 19 to 28 in copper, TiN and AuAl₂, and in an earlier test by 38 in VN."}, "notes": ["The spectrum is that of independent particles, without local fields or spin–orbit coupling. The free electrons' damping isn't calculated, but taken as 0.1 eV. The transitions between bands are smeared by 0.1 eV, and their lifetimes, which would smooth peaks and dips, are left out.", "A reflectance is a flat surface's at normal incidence, and the colour is that of its mirror reflection in daylight. They and ε are means over polarisations. The film is free-standing and has that mean ε, and the sunlight is AM1.5G. The sphere is far smaller than the wavelength, and a value for a range is a mean over photon energy.", "r²SCAN puts the filled d bands of Ag too high, so any transitions from them begin too low, in a true metal by some tenths of an eV.", "The lowest plasmon is taken as the first energy at which ε₁ rises through zero with an ε₂ under 2, or under 5 if that zero is sharp. The strongest peak of energy loss can lie far higher. Over 8 eV ε₁ often grazes zero, so the plasmon can be many eV wide, and another zero could have counted. Its energy hasn't been tested against measurement."], "values": {"unscreened_plasma_energy_of_free_electrons_eV": 7.36, "least_unscreened_plasma_energy_over_polarisations_eV": 6.63, "polarisation_of_plasmon_and_onset": "in the direction in which the crystal conducts best", "lowest_plasmon_eV": 14.82, "interband_onset_eV": null, "reflectance_percent": {"450 nm": 77, "550 nm": 76, "633 nm": 78, "650 nm": 79}, "permittivity_at_633_nm": {"ε1": -24, "ε2": 22}, "interband_ε2": {"0.5 eV": 153, "0.75 eV": 99, "1 eV": 59, "1.25 eV": 39, "1.5 eV": 30, "2 eV": 21, "3 eV": 11, "5 eV": 2.4}, "plasmonic_quality_−ε1/ε2_at_633_nm": 1.1, "colour_CIELAB": {"L*": 90, "a*": 1, "b*": 0, "C*": 1}, "sunlight_absorbed_by_an_opaque_piece_percent": 18, "daylight_through_a_10_nm_film_percent": 15, "width_of_hyperbolic_range_eV": 0.0, "absorption_of_a_small_sphere_in_water_um2_per_um3": {"400 to 700 nm": 8.3, "700 to 1350 nm": 1.7}, "mean_interband_ε2_from_800_to_2500_nm": 69}, "structure": {"cell": {"a": 14.279, "b": 3.987, "c": 6.543, "beta": 103.55}, "sites": [["Ag", "2a", 0, 0, 0], ["Ag", "2a", 0.0853, 0, 0.4497], ["Ag", "2a", 0.1857, 0, 0.9055], ["Ag", "2a", 0.7299, 0, 0.6152], ["Al", "2a", 0.2725, 0, 0.3506], ["Al", "2a", 0.3656, 0, 0.8112], ["Al", "2a", 0.4529, 0, 0.2675], ["Al", "2a", 0.5475, 0, 0.7252], ["Al", "2a", 0.6368, 0, 0.1744], ["Al", "2a", 0.8175, 0, 0.0763], ["Al", "2a", 0.9087, 0, 0.5401]], "relaxed_in": "r²SCAN", "starting_structure": "a calculated one from the Alexandria database"}, "ground_state": {"method": "r²SCAN", "program": "dft", "energy_above_hull_meV_per_atom": 61, "magnetic_order": "none"}, "notes_on_the_results": {"notes": ["The free electrons' plasma energy is 7.36 eV (8.1 along b, 7.3 nearly perpendicular to the ab plane and 6.6 at 7° from a). The plasmon is given for light polarised in the direction in which the crystal conducts best. With the transitions between bands, the lowest plasmon lies at 14.82 eV, where that polarisation's ε₁ rises through zero and ε₂, with the free electrons' part, is 0.65.", "For light polarised in the direction in which the crystal conducts best, the ε₂ of the transitions between bands is already over 1 at 0.3 eV, the lowest energy that is looked at, so no onset is given. A clear window, in which it stays under 1 just above the plasmon, is looked for only where the plasmon lies under 5 eV.", "At 633 nm, depending on the polarisation, the reflectance runs from 75 to 80%, a contrast of 6 points by the unrounded values.", "The absorption of a small sphere of it in water has no strong, clear peak between 0.5 and 5 eV, but rises to 146 μm² per μm³ by 5 eV. The sphere's plasmon needs ε₁ near −3.5 and a small ε₂.", "The remaining notes are on the crystal's structure and ground state.", "Another structure of this formula, one from Alexandria in space group C2/m, lies 45 meV per atom below the crystal."]}, "run_times": {"this_property": ["r²SCAN single point with independent-particle optics (11 atoms, 360 k-points, 180-point k-mesh for the optics, 106 bands, k·p interpolation between the k-points): 57 s on 16 vCPUs (Intel Xeon)."]}}